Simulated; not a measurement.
{"formula": "Zn3TeS2", "space_group": "Cc", "property": "point defect", "of": {"defect": "Te on Zn's site", "site": ["Zn", "4a", 0.0448, 0.3992, 0.0326]}, "method": {"name": "r²SCAN supercell at one k-point, searched from several starting structures in PBEsol, corrected for its size, and set against HSE06's band edges", "program": "VASP 6.6.1, with our DFT code for the band edges and the permittivity, and pydefect 0.10.1 for the correction"}, "notes": ["The remaining notes are on the crystal's structure and ground state.", "The gap in r²SCAN is typically 20 to 30% too narrow, by our tests."], "caution": "Some of these results are doubtful; see the notes after them.", "structure": {"cell": {"a": 6.892, "b": 11.947, "c": 6.883, "beta": 109.35}, "sites": [["Zn", "4a", 0, 0.0813, 0], ["Zn", "4a", 0.0364, 0.2355, 0.5024], ["Zn", "4a", 0.0448, 0.3992, 0.0326], ["Te", "4a", 0.4021, 0.0859, 0.1348], ["S", "4a", 0.4005, 0.2568, 0.6369], ["S", "4a", 0.4021, 0.4171, 0.1359]], "relaxed_in": "r²SCAN", "starting_structure": "a calculated one from the Alexandria database"}, "values": {"host_band_gap_eV": 2.58, "stable_charges": [2, 1, 0, -1, -2], "transition_levels": [{"charges": "+2/+1", "above_valence_band_eV": 0.48, "below_conduction_band_eV": 2.1}, {"charges": "+1/0", "above_valence_band_eV": 1.05, "below_conduction_band_eV": 1.53}, {"charges": "0/-1", "above_valence_band_eV": 1.66, "below_conduction_band_eV": 0.92}, {"charges": "-1/-2", "above_valence_band_eV": 1.92, "below_conduction_band_eV": 0.66}], "formation_energy_with_fermi_level_at_valence_band_top_eV": {"+2": 1.02, "+1": 1.5, "0": 2.55, "-1": 4.21, "-2": 6.13}, "formation_energy_with_fermi_level_in_mid_gap_eV": 2.55, "growth_for_these_energies": {"favours_the_defect": "most", "chemical_potentials_from_elements_at_0_K_eV": {"Te": 0.0, "Zn": -1.14}, "in_equilibrium_with": ["the phases into which the crystal would decompose, in its place", "elemental Te", "solid ZnTe from the Materials Project"]}, "opposite_growth": {"chemical_potentials_from_elements_at_0_K_eV": {"Te": -1.14, "Zn": 0.0}, "in_equilibrium_with": ["the phases into which the crystal would decompose, in its place", "elemental Zn", "solid ZnTe from the Materials Project"], "adds_to_formation_energy_eV": 2.27}, "unpaired_electrons": {"+2": 0, "+1": 1, "0": 0, "-1": 1, "-2": 0}, "capture_of_a_carrier": {"charge_before": 1, "captures": "electron", "zero_phonon_line_eV": 1.53, "relaxation_energy_eV": 0.51, "mean_phonon_energy_meV": 18, "huang_rhys_factor": null, "classical_barrier_to_nonradiative_capture_eV": 0.5, "emission_peak_if_radiative_eV": 1.02, "emission_width_at_300_K_eV": 0.39}}, "ground_state": {"method": "r²SCAN", "program": "our DFT code", "energy_above_hull_meV_per_atom": 42, "magnetic_order": "none"}, "notes_on_the_results": {"notes": ["Charges from +4 to −2 were calculated, in a supercell of 48 atoms whose images lie 10.5 Å apart. There, at one mean-value k-point, away from Γ, VASP relaxed 29 defect structures with PBEsol, and then, with r²SCAN, the best at each charge that the defect held. A relaxation stops, often at its first step in the second functional, once it is predicted to gain under 4 meV more in the first or 8 meV in the second, and that gain is counted. One that runs out of steps may have up to 50 meV left. The size correction (after Kumagai and Oba) uses a static permittivity of 9.6 to 9.7 by axis. Of three sites it is on the one that is lowest at a charge of +4, by 0.27 and 0.45 eV in PBEsol. Its other charges were started only there, and on another site its levels may differ.", "Aligned by the mean electrostatic potential, HSE06's valence-band top lies 0.33 eV below r²SCAN's, and its conduction-band bottom 0.20 eV above r²SCAN's, whose gap is 2.05 eV with the supercell's settings. These values leave out spin–orbit coupling, which narrows the ground state's gap by 0.10 eV. Unless it is said below, a deep level stays put while those edges move, so its depth changes by that edge's shift.", "At a charge of +2, it has 2 S at 2.62 to 2.64 Å and 2 Te at 2.82 Å, where Zn had 2 S at 2.34 Å and 2 Te at 2.59 to 2.63 Å. At a charge of +1, with one unpaired electron and 81% of the atoms' spin on two Te, it has 2 S at 2.61 Å and 2 Te at 2.82 to 3.20 Å, where Zn had 2 S at 2.34 Å and 2 Te at 2.59 to 2.63 Å, and lies 0.6 Å off the site. At a charge of 0, it has 1 S at 2.64 Å, 1 Zn at 2.81 Å and 2 Te at 2.83 Å, where Zn had 2 S at 2.34 Å and 2 Te at 2.59 to 2.63 Å (of which 1 S is now 3.38 Å away), and lies 1.0 Å off the site, and one S atom has moved 0.8 Å away from the defect's site. At a charge of −1, with one unpaired electron and 65% of the atoms' spin on two Te, it has 1 S at 2.45 Å, 1 Zn at 2.64 Å and 2 Te at 3.07 to 3.27 Å, where Zn had 2 S at 2.34 Å and 2 Te at 2.59 to 2.63 Å (of which 1 S is now 3.49 Å away), and lies 1.4 Å off the site, and one S atom has moved 1.3 Å away from the defect's site. At a charge of −2, it has 1 S at 2.44 Å, 2 Zn at 2.59 to 2.62 Å and 1 Te at 3.19 Å, where Zn had 2 S at 2.34 Å and 2 Te at 2.59 to 2.63 Å (of which 1 Te is now 3.67 Å away and 1 S is now 3.63 Å away), and lies 1.8 Å off the site, and one S atom has moved 1.7 Å away from the defect's site.", "These energies put the crystal 42 meV per atom above its competing phases of other formulas, so it is taken as level with them, which narrows the chemical potentials' range or fixes them.", "At a charge of +1 the defect can capture an electron from the conduction-band bottom, which frees 1.53 eV. The atoms then move, by 15.6 amu^½ Å in mass-weighted distance, and give 0.51 eV to phonons, so the emission peaks at 1.02 eV. Of that relaxation, 0.10 eV is the correction for the cell's size, mostly for the ions' polarisation beyond it. The motion and its forces are only those within the cell. By the forces that set off that motion, the phonons' mean energy is 18 meV, and so the Huang–Rhys factor is 29. That makes the band 0.22 eV wide at half its height in the cold, and 0.39 eV at 300 K. The two states' parabolas cross 0.50 eV up, which is the classical barrier to capture without light. Any error in HSE06's gap passes into these energies. Stiff modes rule the phonons' mean energy, and far softer ones the atoms' motion, so that Huang–Rhys factor can't be trusted. In our tests in GaN, this method's emission peaks were 0.15 to 0.9 eV too low.", "Only the nearest neighbours are listed, so longer bonds may be left out. HSE06 often makes so wide a gap too narrow, by a few tenths of an eV or, in the widest, by over 2 eV, so levels may lie further from one edge or both than is given, and one just inside the true gap may be missed. The edges' error also passes into the formation energies of charged states, and of those with a shallow or localised carrier."], "on_the_method": {"known_error": "This sort of defect wasn't checked systematically, but donors' levels deeper than 0.1 eV were 0.4 eV from measured ones on average, and anion vacancies' 0.6 eV; formation energies were 0.5 eV off for Schottky and Frenkel pairs, nearly all in halides, and a like calculation of neutral oxygen vacancies was 0.8 eV off."}}, "run_times": {"this_property": ["Our DFT code, r²SCAN single point (12 atoms, 36 k-points): 11 s on 4 vCPUs (Intel Xeon 6975P-C).", "Our DFT code, HSE06 single point (12 atoms, 36 k-points): 83 s on 16 vCPUs (Intel Xeon).", "Our DFT code, r²SCAN single point with band energies (12 atoms, 80 k-points, bands at 4 k-points): 13 s on 4 vCPUs (Intel Xeon 6975P-C).", "Our DFT code, r²SCAN DFPT Γ-point phonons, permittivity and Born charges with their ground state (12 atoms, 4×4×4 k-mesh, further k-points of its own for the field's response): 1.8 min on 16 vCPUs (AMD EPYC).", "pydefect, finite-size charge corrections, 28 runs: 1 to 3 s each on 4 vCPUs (AMD EPYC), summing to 60 s.", "Its runs, timed or not, include those on the perfect crystal, and any on an element, but not those behind its hull of competing phases."]}}